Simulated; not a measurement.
{"formula": "C10H4N2S4", "space_group": "P2_1/c", "property": "orbital make-up of the electronic states", "method": {"name": "r²SCAN+rVV10, with Löwdin's projections of the states", "program": "our DFT code", "known_error": "In our tests on 61 crystals, our DFT code and VASP agreed within 0.05 eV on a centre and 1 point on a share nine times in ten, but another choice of orbitals often changes a share by 10 to 60% of itself, and typically moves a centre by 0.1 eV, or by 0.3 for an early metal's d and 0.7 for a metal's p."}, "notes": ["Our DFT code projects the states on free atoms' orbitals, made orthogonal by Löwdin's method, and our own script averages over energy, so counts and shares are approximate.", "A shell's centre is the mean energy of the middle 80% of its filled states, over all its element's atoms, and its marks are the means around their 10% and 90% points. Its count includes its share of the bonds, so a formally empty shell has one too.", "What a shell has below the lowest energy that is counted, as in the 2s bands of N, O and F, is left out, so its count can be short.", "Energies are from the valence-band top, and states are counted down to −12 eV. A shell may have gaps between its marks, so its centre is a mean and needn't be a level. Weight in a distant band can pull a mark far out, and the centre too.", "The shares of the highest filled and the lowest empty state are means over any states that are degenerate with them. Those within 0.3 eV can differ, since a flatter band nearby can outweigh that state.", "The rest of the states lies in shells that aren't named, such as most elements' outer s, or in no orbital, as between the atoms.", "The remaining notes are on the crystal's structure and ground state.", "In a crystal of molecules, the gap in r²SCAN+rVV10 was typically 35 to 45% narrower than by G₀W₀ in our tests."], "structure": {"cell": {"a": 3.842, "b": 16.675, "c": 9.162, "beta": 113.4}, "sites": [["C", "4e", 0.0949, 0.0255, 0.0674], ["C", "4e", 0.1562, 0.013, 0.2247], ["C", "4e", 0.3331, 0.0782, 0.3242], ["C", "4e", 0.3909, 0.2006, 0.7214], ["C", "4e", 0.4077, 0.1402, 0.2421], ["H", "4e", 0.066, 0.5408, 0.7663], ["H", "4e", 0.3992, 0.0809, 0.4504], ["N", "4e", 0.2157, 0.1463, 0.65], ["S", "4e", 0.2685, 0.1182, 0.0429], ["S", "4e", 0.3287, 0.7255, 0.1685]], "relaxed_in": "r²SCAN+rVV10", "starting_structure": "a measured one from the Crystallography Open Database"}, "values": {"filled_shells": {"C 2p": {"electrons_per_atom": 2.6, "centre_eV": -5.05, "lower_mark_eV": -9.2, "upper_mark_eV": -1.3}, "H 1s": {"electrons_per_atom": 0.7, "centre_eV": -6.5, "lower_mark_eV": -9.3, "upper_mark_eV": -4.1}, "N 2p": {"electrons_per_atom": 3.5, "centre_eV": -3.96, "lower_mark_eV": -5.4, "upper_mark_eV": -2.0}, "S 3p": {"electrons_per_atom": 3.7, "centre_eV": -4.12, "lower_mark_eV": -8.6, "upper_mark_eV": -1.3}}, "shares_within_0.3_eV_of_the_valence_band_top_percent": {"C 2p": 79, "S 3p": 14, "N 2p": 4, "the rest": 4}, "shares_within_0.3_eV_of_the_conduction_band_bottom_percent": {"C 2p": 67, "S 3p": 22, "N 2p": 2, "the rest": 10}, "shares_of_the_highest_filled_state_percent": {"C 2p": 80, "S 3p": 14, "N 2p": 2, "the rest": 4}, "shares_of_the_lowest_empty_state_percent": {"C 2p": 67, "S 3p": 24, "the rest": 8}}, "ground_state": {"method": "r²SCAN+rVV10", "program": "our DFT code", "energy_above_hull_meV_per_atom": 367, "magnetic_order": "none"}, "notes_on_the_results": {"notes": ["The remaining notes are on the crystal's structure and ground state.", "Its volume ends 5% smaller than in the measured structure from which it began. The calculation leaves out thermal and zero-point expansion."]}, "run_times": {"this_property": ["Our DFT code, r²SCAN+rVV10 single point with density of states (40 atoms, 63 k-points, 420-point k-mesh for the density of states): 83 s on 16 vCPUs (AMD EPYC)."]}}